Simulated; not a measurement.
{"formula": "PdPt2In2", "space_group": "C2/c", "property": "Bader charges", "method": {"name": "r²SCAN, with Bader's analysis of the density", "program": "our DFT code", "known_error": "In our tests on over 100 crystals, our DFT code's and VASP's mean charges of an element differed by 0.01 e in the median, and by about 0.3 e at most, in perchlorates, where our DFT code's match a calculation with all the electrons."}, "notes": ["A Bader charge is not an oxidation state: in a salt it's usually smaller, and in an alloy it also counts how the atoms share the space.", "Our own script averages the atoms' charges, and gives any maximum of the density on a bond between two like atoms of a non-metal or metalloid to those atoms.", "Electrons between the atoms, as in an electride, count as an atom's unless the density has a maximum there.", "The values leave out spin–orbit coupling."], "structure": {"cell": {"a": 9.726, "b": 5.159, "c": 7.528, "beta": 114.63}, "sites": [["Pd", "4e", 0, 0.1768, 0.25], ["Pt", "8f", 0.113, 0.3606, 0.9671], ["In", "8f", 0.1768, 0.1472, 0.6445]], "relaxed_in": "r²SCAN", "starting_structure": "a calculated one from the Alexandria database"}, "values": {"mean_charges_e": {"Pd": -0.33, "Pt": -0.71, "In": 0.87}, "mean_basin_volumes_Å3": {"Pd": 16.9, "Pt": 19.7, "In": 14.8}}, "ground_state": {"method": "r²SCAN", "program": "our DFT code", "energy_above_hull_meV_per_atom": 96, "magnetic_order": "none"}, "run_times": {"this_property": ["Our DFT code, r²SCAN single point with Bader charges (10 atoms, 540 k-points): 9 s on 16 vCPUs (AMD EPYC)."]}}